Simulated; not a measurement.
{"formula": "CaPtP", "space_group": "Pmc2_1", "property": "electric field gradients and quadrupole couplings", "method": {"name": "r²SCAN", "program": "dft", "known_error": "In our tests on 74 crystals, 83 quadrupole couplings of various elements lay typically 10% from the measured ones, and within 25% four times in five, though small ones can be far off."}, "notes": ["The gradients are for atoms at rest. Vzz is the tensor's principal value of largest size. A coupling is the size of eQVzz/h, for the isotope's tabulated quadrupole moment Q (Stone, IAEA, INDC(NDS)-0833, 2021). A site's number counts its element's sites in the structure's order.", "Spin–orbit coupling is left out, which can move the gradients at and beside Pt. In our tests it moved some heavy elements' by next to nothing, and Bi's in Bi₂Se₃ by over half."], "caution": "Some of these results are doubtful; see the notes after them.", "values": {"sites": {"Ca1": {"Vzz_1e21_V_per_m2": -2.82, "asymmetry": 0.18, "Vzz_axis": "along a", "isotope": "43Ca", "quadrupole_coupling_size_MHz": 2.78, "highest_NQR_line_MHz": 0.595}, "Ca2": {"Vzz_1e21_V_per_m2": 1.16, "asymmetry": 0.29, "Vzz_axis": "at 72° to its shortest bond (to P)", "isotope": "43Ca", "quadrupole_coupling_size_MHz": 1.14, "highest_NQR_line_MHz": 0.242}, "Pt1": {"Vzz_1e21_V_per_m2": null}, "Pt2": {"Vzz_1e21_V_per_m2": null}, "P1": {"Vzz_1e21_V_per_m2": -5.32, "asymmetry": 0.17}, "P2": {"Vzz_1e21_V_per_m2": -4.76, "asymmetry": 0.75}}}, "structure": {"cell": {"a": 4.354, "b": 8.323, "c": 6.533}, "sites": [["Ca", "2a", 0, 0.0871, 0], ["Ca", "2a", 0, 0.373, 0.4347], ["Pt", "2b", 0.5, 0.1576, 0.6853], ["Pt", "2b", 0.5, 0.3319, 0.0661], ["P", "2b", 0.5, 0.1163, 0.3169], ["P", "2b", 0.5, 0.4283, 0.7393]], "relaxed_in": "r²SCAN", "starting_structure": "a calculated one from the Materials Project"}, "ground_state": {"method": "r²SCAN", "program": "dft", "energy_above_hull_meV_per_atom": 0, "magnetic_order": "none"}, "notes_on_the_results": {"notes": ["In 10²¹ V/m², Vzz comes out as +27.4 (asymmetry 0.41) at Pt1 and +22.3 (asymmetry 0.49) at Pt2. That isn't given as a value, since it's what is left of large parts that cancel, on which our codes have disagreed.", "At P1 and P2, a coarser mesh of k-points may change the gradient by up to a quarter, or by 0.04 × 10²¹ V/m² where it is small.", "The remaining notes are on the crystal's structure and ground state.", "The ground state's bands, in r²SCAN, touch or overlap only slightly, and that functional can close a real gap."]}, "run_times": {"this_property": ["r²SCAN single point with electric field gradients (12 atoms, 840 k-points): 33 s on 16 vCPUs (AMD EPYC).", "r²SCAN single point with electric field gradients (12 atoms, 360 k-points): 23 s on 4 vCPUs (AMD EPYC).", "Together these used 10 vCPU-minutes."]}}